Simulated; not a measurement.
{"formula": "YbB2", "space_group": "P6/mmm", "property": "Bader charges", "method": {"name": "r²SCAN, with Bader's analysis of the density", "program": "our DFT code", "known_error": "In our tests on over 100 crystals, our DFT code's and VASP's mean charges of an element differed by 0.01 e in the median, and by about 0.3 e at most, in perchlorates, where our DFT code's match a calculation with all the electrons."}, "notes": ["A Bader charge is not an oxidation state: in a salt it's usually smaller, and in an alloy it also counts how the atoms share the space.", "Our own script averages the atoms' charges, and gives any maximum of the density on a bond between two like atoms of a non-metal or metalloid to those atoms.", "Electrons between the atoms, as in an electride, count as an atom's unless the density has a maximum there.", "The values leave out spin–orbit coupling.", "The remaining notes are on the crystal's structure and ground state.", "r²SCAN binds trivalent Yb too weakly, by about 0.6 eV for each Yb atom beyond its usual error, and divalent YbCl₂ by 0.4, in our tests against measurement. It also puts Yb's filled 4f levels too high, which narrows the gap of a compound of divalent Yb or closes it."], "caution": "The crystal's structure or ground state is in some doubt; see the notes after the results.", "structure": {"cell": {"a": 3.237, "c": 3.822}, "sites": [["Yb", "1a", 0, 0, 0], ["B", "2d", "1/3", "2/3", 0.5]], "relaxed_in": "r²SCAN", "starting_structure": "a measured one from the Crystallography Open Database"}, "values": {"mean_charges_e": {"Yb": 1.45, "B": -0.73}, "mean_basin_volumes_Å3": {"Yb": 13.2, "B": 10.7}}, "ground_state": {"method": "r²SCAN", "program": "our DFT code", "energy_above_hull_meV_per_atom": 16, "magnetic_order": "antiferromagnetic", "kind_of_order_is_decided_in_this_method": false}, "notes_on_the_results": {"notes": ["The remaining notes are on the crystal's structure and ground state.", "The magnetic order is undecided, since the lowest states are too close to rank with confidence. DFT often gives a metal weak moments that the real one lacks, so this one's may not be real.", "Spin–orbit coupling takes the ground state's density of states at the Fermi level from 1.57 to 2.02 per eV per atom. So large a change may come from a sharp peak, and is then unreliable.", "Spin–orbit coupling takes the ground state's largest spin moment from 0.38 to 0.20 μB."]}, "run_times": {"this_property": ["Our DFT code, r²SCAN single point with Bader charges (6 atoms, 3,672 k-points, spin-polarised): 68 s on 16 vCPUs (AMD EPYC)."]}}